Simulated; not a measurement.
{"material": "amorphous Hf₇₆Si₁₇Al₇ oxynitride with 50% N", "nominal_atomic_percent": {"Al": 2.72, "Hf": 29.55, "N": 30.56, "O": 30.56, "Si": 6.61}, "how_its_cells_were_made": "The learned potential PET-MAD-S 1.6 cooled 6 melts of about 98 atoms (starting temperature 4400 to 4500 K) at 97 to 99 K/ps, with its pressure corrected to DFT's, to 45% of their starting temperature, and then to 300 K in a few ps. VASP, in r²SCAN+rVV10 without spin, then relaxed each glass's atoms and volume at 0 K. Springs kept the hot anions from pairing. So fast a quench leaves more disorder than a real glass has, and the composition may really crystallise or unmix.", "cell": "Number 6 of 6. One cell's values scatter about the glass's.", "atoms_in_the_cell": {"Al": 3, "Hf": 30, "N": 31, "O": 32, "Si": 7}, "structure": {"method": "A learned potential's quench, last relaxed in r²SCAN+rVV10 by our DFT code.", "cubic_cell_side_angstrom": 10.818, "positions_angstrom": {"Al": [[8.09, 2.59, 6.17], [0.06, 7.34, 8.24], [7.26, 3.5, 10.43]], "Hf": [[0.55, 7.11, 5.07], [5.67, 8.24, 8.64], [8.7, 5.52, 3.85], [5.08, 2.4, 1.47], [10.19, 1.21, 3.91], [5.01, 4.04, 4.99], [5.4, 7.17, 5.0], [10.5, 1.56, 10.8], [3.08, 0.0, 10.47], [2.42, 7.77, 10.56], [6.03, 6.34, 1.62], [0.71, 6.07, 2.25], [3.77, 1.01, 4.62], [3.13, 6.18, 7.52], [8.35, 6.67, 9.55], [1.34, 9.81, 2.0], [5.63, 1.91, 8.13], [8.33, 7.79, 6.19], [6.87, 10.78, 5.61], [4.34, 4.91, 10.37], [0.68, 3.92, 5.65], [1.81, 2.62, 2.06], [9.69, 3.7, 8.71], [6.78, 0.12, 0.22], [6.21, 5.05, 7.66], [8.98, 8.59, 2.58], [2.87, 9.33, 7.53], [8.54, 10.56, 8.52], [2.64, 2.97, 8.97], [0.63, 1.08, 7.41]], "N": [[9.67, 3.42, 6.5], [1.51, 2.86, 7.33], [10.78, 0.2, 5.61], [4.82, 3.74, 8.61], [9.93, 1.4, 8.74], [9.58, 8.55, 8.94], [1.89, 7.7, 8.36], [6.5, 3.47, 6.36], [2.08, 10.75, 3.7], [4.53, 8.31, 6.82], [8.98, 3.08, 0.11], [1.17, 6.27, 0.33], [4.71, 5.65, 6.24], [10.42, 5.64, 9.04], [6.73, 9.92, 9.28], [8.08, 1.4, 4.56], [4.89, 5.55, 3.47], [6.63, 1.84, 9.96], [1.59, 0.87, 0.82], [10.16, 7.14, 6.62], [10.72, 5.34, 4.18], [6.0, 4.31, 0.78], [0.84, 9.12, 0.01], [3.95, 6.4, 1.02], [7.81, 4.64, 9.04], [0.79, 3.35, 10.16], [7.22, 7.08, 7.86], [8.27, 3.66, 3.03], [2.5, 5.06, 9.17], [6.89, 8.87, 4.72], [10.52, 2.34, 2.04]], "O": [[7.57, 1.22, 7.26], [4.83, 0.47, 0.71], [0.97, 2.58, 4.19], [3.53, 2.85, 5.3], [5.41, 10.75, 3.8], [7.07, 1.53, 1.85], [5.17, 8.07, 2.99], [5.79, 2.71, 3.56], [9.19, 10.54, 10.72], [0.3, 8.03, 2.68], [4.75, 6.41, 8.97], [2.39, 6.86, 3.4], [2.57, 0.2, 6.2], [9.22, 7.98, 0.66], [7.26, 6.16, 5.23], [1.76, 10.8, 8.68], [7.15, 9.6, 2.04], [2.31, 4.62, 2.39], [3.9, 1.27, 9.01], [1.66, 8.78, 5.71], [3.06, 9.24, 1.12], [5.16, 0.72, 6.29], [6.7, 7.09, 10.65], [7.77, 6.79, 2.55], [9.36, 7.65, 4.32], [8.27, 9.73, 6.71], [3.84, 9.14, 9.42], [10.03, 10.39, 2.73], [9.77, 5.17, 1.72], [3.47, 3.13, 0.37], [3.56, 1.97, 2.76], [1.72, 5.69, 6.14]], "Si": [[9.38, 3.57, 1.68], [6.09, 9.35, 3.28], [10.03, 9.04, 10.5], [0.96, 5.08, 9.97], [1.43, 10.31, 5.17], [7.34, 2.28, 3.28], [3.45, 5.89, 2.61]]}}, "density": {"method": "The volume that VASP's r²SCAN+rVV10 gave after the learned potential's quench.", "known_error": "It was 4% from the measured density (root mean square) in 45 oxide glasses and dense films.", "g_per_cm3": 8.63}, "thermal_conductivity": {"method": "Calculated by the harmonic theory of Allen and Feldman, in r²SCAN+rVV10 without spin, by our plane-wave PAW DFT code. That relaxed the cell's atoms again at its volume, to 0.003 eV/Å, and found its force constants by perturbation theory, at 500 eV and Γ. They were interpolated to 4×4×4 wavevectors, with the long-ranged forces of the Born charges. A mode's diffusivity sums its couplings to the others by the heat flux, and we gave that sum's delta function a Gaussian's standard deviation of 1.2 meV, which is four spacings of the lower half of the modes. The modes have Bose–Einstein statistics, and the structure is frozen at every temperature. Anharmonicity, the long free paths of sound waves, any electrons' heat and a film's interfaces are left out.", "known_error": "It usually reads low, and it failed its check on films. For about 55 bulk oxide glasses at room temperature, it gave a median 0.8 of the measured value, and 0.65 to 1.1 for eight in ten. About a quarter of those were measured as diffusivities, which we multiplied by our own heat capacities. For 19 oxide and nitride films the median was 0.8 too, but that range was 0.5 to 1.6, and it predicted the changes between one laboratory's films no better than assuming none. In–Zn and In–Ga–Zn oxides read 0.45 to 0.75, and no oxide of Hf or Zr could be checked. Other temperatures are nearly unchecked, and the cold values can be much lower still, as Si₃N₄'s was at 100 K.", "at_300_k_w_per_m_k": 0.746, "along_x_y_and_z_at_300_k_w_per_m_k": [0.757, 0.759, 0.723], "by_temperature_w_per_m_k": {"100 K": 0.362, "150 K": 0.497, "200 K": 0.604, "250 K": 0.685, "300 K": 0.746, "400 K": 0.826, "500 K": 0.873, "600 K": 0.901}}, "dielectric_response": {"method": "Perturbation theory in r²SCAN+rVV10 by our DFT code, on a shifted 2×2×2 mesh, with the ions' part from the harmonic modes at Γ. One soft mode can dominate that part in a cell.", "known_error": "These weren't themselves checked against measurements. In 356 oxide cells both constants were a median 2% above those of a method in VASP, whose static constant erred by about 25% against measured oxides. That one was 1.6 to 1.8 times too high for five of nine films with much La or Zr, and only 0.4 to 0.6 of the four highest measured constants, those of Nb₂O₅, SrTa₂O₆, LaLuO₃ and a bismuth borate.", "electronic_dielectric_constant": 5.4, "static_dielectric_constant": 21.7, "mean_born_charges_e": {"Al": 2.85, "Hf": 4.87, "N": -3.1, "O": -2.56, "Si": 3.31}}, "run_times": ["r²SCAN+rVV10 relaxation, perturbation theory with a field and Allen–Feldman sums in our DFT code (103 atoms): 1,201 s on 16 vCPUs (Intel Xeon)."]}